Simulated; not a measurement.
{"formula": "Bi2Se2Cl7", "space_group": "P4/n", "property": "effective masses", "method": {"name": "r²SCAN+rVV10 without spin–orbit coupling or phonons, as the bare bands' conductivity masses, averaged over each edge's carriers at 300 K", "program": "The DFT code and BoltzTraP2 26.3.1"}, "notes": ["A carrier's mass is the harmonic mean over directions.", "The distance to the next band is the least at one k-point, among the states within 0.1 eV of the edge.", "A density-of-states mass gives the effective density of states at 300 K, and can lie under the conductivity mass where a band isn't parabolic.", "Spin–orbit coupling on its heavy atoms can change the masses markedly.", "Spin–orbit coupling splits a degenerate valence top, and can make the holes' density-of-states mass lighter."], "caution": "Some of these results are doubtful; see the notes after them.", "structure": {"origin_choice": 2, "cell": {"a": 10.79, "c": 9.847}, "sites": [["Bi", "8g", 0.0195, 0.6435, 0.1546], ["Se", "8g", 0.1191, 0.3263, 0.4124], ["Cl", "2a", 0.25, 0.75, 0], ["Cl", "2c", 0.25, 0.25, 0.8068], ["Cl", "8g", 0.0234, 0.8837, 0.2806], ["Cl", "8g", 0.0521, 0.1433, 0.0648], ["Cl", "8g", 0.1114, 0.8469, 0.6302]], "relaxed_in": "r²SCAN+rVV10", "starting_structure": "a calculated one from the Materials Project"}, "values": {"electron_mass_mₑ": 16, "electron_masses_by_direction_mₑ": {"in the ab plane": 12, "along c": 41}, "electron_density_of_states_mass_mₑ": 8.0, "effective_density_of_conduction_states_at_300_K_per_cm3": 5.7e+20, "conduction_bottom_at": "Z", "distance_to_the_next_conduction_band_eV": 0.0, "hole_mass_mₑ": 7.7, "hole_masses_by_direction_mₑ": {"in the ab plane": 5.7, "along c": 30}, "hole_density_of_states_mass_mₑ": 13, "effective_density_of_valence_states_at_300_K_per_cm3": 1.1e+21, "valence_top_at": "M", "distance_to_the_next_valence_band_eV": 0.0}, "ground_state": {"method": "r²SCAN+rVV10", "program": "dft", "energy_above_hull_meV_per_atom": 0, "magnetic_order": "none"}, "notes_on_the_results": {"notes": ["Two bands meet at the valence top, to within 5 meV.", "The interpolation failed our checks on a uniform k-mesh of 54 points, so these masses are from one of 128, with any finer points near the band edges.", "The remaining notes are on the crystal's structure and ground state.", "Spin–orbit coupling narrows the gap in r²SCAN+rVV10 little, if at all. In our tests on such compounds of Pb, Bi or Po, that gap was typically 20 to 30% narrower than HSE06's, which may itself be too wide."], "on_the_method": {"known_error": "We have no test on bands as narrow as its electrons' and holes', whose masses depend strongly on the functional, and whose real carriers often hop as small polarons."}}, "run_times": {"this_property": ["r²SCAN+rVV10 single point with band energies, 14 runs (44 atoms, 3×3×3 k-mesh): from 10 s (bands at 1 k-point) to 5.7 min (bands at 370 k-points) on 16 vCPUs, summing to 27 min.", "BoltzTraP2, band interpolation and Boltzmann transport, 2 runs (44 atoms, 26 bands): 6 s (214 irreducible k-points) and 26 s (1,084 irreducible k-points) on 4 vCPUs (AMD EPYC).", "Together these used 7.3 vCPU-hours."]}}